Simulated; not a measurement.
{"series": "HfSe₂ on one layer, antiparallel, on a common lattice", "what_changes": "the lower layer", "about": "These values are gathered from the members' own records, and the series may have further members that aren't given here. A pair of members is compared in the methods that have both. The methods disagree on it if two put it in opposite orders, each by more than any stated margin, and it's otherwise too close to tell if one is within that margin. Signs are counted likewise. A percentage is null where the mean size is within the margin. Agreement between methods doesn't show that they're right.", "quantities": [{"quantity": "the size of the change in the potential's step between the two hollow stackings, in mV", "methods_and_checks": ["Plane-wave PAW DFT in VASP, for free-standing layers with static nuclei, each in its method's own structure. Any values in HSE06 or the RPA are instead single points on the r²SCAN+rVV10 structures. Each layer's type of structure is assumed, and it may never have been made in that form. r²SCAN+rVV10's steps are 10% off measured ones in bilayers and 20% in thicker stacks, for BN and dichalcogenides. It puts MoS₂'s above those of WS₂, MoSe₂ and WSe₂, where the one study of all four puts it lowest. Barriers, binding energies and gaps weren't checked against measurements, and the one wall's width that was is 51% too large. "], "members": [{"member": "GaSe", "r²SCAN+rVV10": 36.3, "LDA": 57.9, "HSE06-D3(BJ)": 26.8}, {"member": "HfSe₂", "r²SCAN+rVV10": 119.9, "LDA": 221.7, "HSE06-D3(BJ)": 102.8}, {"member": "ZrSe₂", "note": "In rev-vdW-DF2 with spin–orbit coupling and LDA a gap is under 0.15 eV, or closed. So small a gap is rough, since the k-mesh and the smearing can move it by a few hundredths of an eV or more. Its own record lists a doubt.", "r²SCAN+rVV10": 125.6, "LDA": 233.2, "HSE06-D3(BJ)": 108.3}], "agreement": {"margin": 1.0, "all methods": {"on_each_member's_sign": {"agree": 3, "disagree": 0}, "on_each_pair's_order": {"agree": 3, "disagree": 0}}, "LDA against r²SCAN+rVV10": {"on_each_member's_sign": {"agree": 3, "disagree": 0}, "on_each_pair's_order": {"agree": 3, "disagree": 0}, "mean_difference": 77.0, "mean_absolute_difference_as_percent_of_the_mean_size": 82.0, "mean_absolute_difference_in_changes_between_members_as_percent_of_their_mean_size": 96.3}, "HSE06-D3(BJ) against r²SCAN+rVV10": {"on_each_member's_sign": {"agree": 3, "disagree": 0}, "on_each_pair's_order": {"agree": 3, "disagree": 0}, "mean_difference": -14.6, "mean_absolute_difference_as_percent_of_the_mean_size": 15.6, "mean_absolute_difference_in_changes_between_members_as_percent_of_their_mean_size": 8.7}}}, {"quantity": "the barrier to sliding out of the lower hollow, in meV per cell"}, {"quantity": "the binding energy, in meV/Å²"}, {"quantity": "the spacing in the lower hollow, in Å", "methods_and_checks": ["Plane-wave PAW DFT in VASP, for free-standing layers with static nuclei, each in its method's own structure. Any values in HSE06 or the RPA are instead single points on the r²SCAN+rVV10 structures. Each layer's type of structure is assumed, and it may never have been made in that form. r²SCAN+rVV10's steps are 10% off measured ones in bilayers and 20% in thicker stacks, for BN and dichalcogenides. It puts MoS₂'s above those of WS₂, MoSe₂ and WSe₂, where the one study of all four puts it lowest. Barriers, binding energies and gaps weren't checked against measurements, and the one wall's width that was is 51% too large. "], "members": [{"member": "GaSe", "r²SCAN+rVV10": 3.182, "LDA": 2.929}, {"member": "HfSe₂", "r²SCAN+rVV10": 3.199, "LDA": 2.976}, {"member": "ZrSe₂", "note": "In rev-vdW-DF2 with spin–orbit coupling and LDA a gap is under 0.15 eV, or closed. So small a gap is rough, since the k-mesh and the smearing can move it by a few hundredths of an eV or more. Its own record lists a doubt.", "r²SCAN+rVV10": 3.178, "LDA": 2.942}], "agreement": {"margin": 0.005, "all methods": {"on_each_member's_sign": {"agree": 3, "disagree": 0}, "on_each_pair's_order": {"agree": 2, "disagree": 0, "too_close_to_tell": 1}}, "LDA against r²SCAN+rVV10": {"on_each_member's_sign": {"agree": 3, "disagree": 0}, "on_each_pair's_order": {"agree": 2, "disagree": 0, "too_close_to_tell": 1}, "mean_difference": -0.237, "mean_absolute_difference_as_percent_of_the_mean_size": 7.4, "mean_absolute_difference_in_changes_between_members_as_percent_of_their_mean_size": 142.9}}}, {"quantity": "the gap in the hollow that is lower in r²SCAN+rVV10, in eV", "methods_and_checks": ["Plane-wave PAW DFT in VASP, for free-standing layers with static nuclei, each in its method's own structure. Any values in HSE06 or the RPA are instead single points on the r²SCAN+rVV10 structures. Each layer's type of structure is assumed, and it may never have been made in that form. r²SCAN+rVV10's steps are 10% off measured ones in bilayers and 20% in thicker stacks, for BN and dichalcogenides. It puts MoS₂'s above those of WS₂, MoSe₂ and WSe₂, where the one study of all four puts it lowest. Barriers, binding energies and gaps weren't checked against measurements, and the one wall's width that was is 51% too large. "], "members": [{"member": "GaSe", "r²SCAN+rVV10": 0.933, "LDA": 0.342, "HSE06": 1.282}, {"member": "HfSe₂", "r²SCAN+rVV10": 0.866, "LDA": 0.174, "HSE06": 1.218}, {"member": "ZrSe₂", "note": "In rev-vdW-DF2 with spin–orbit coupling and LDA a gap is under 0.15 eV, or closed. So small a gap is rough, since the k-mesh and the smearing can move it by a few hundredths of an eV or more. Its own record lists a doubt.", "r²SCAN+rVV10": 0.755, "LDA": 0.175, "HSE06": 1.105}]}]}